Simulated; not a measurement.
{"formula": "Sr2PdIrO6", "space_group": "C2/m", "property": "electronic permittivity and Born charges", "method": {"name": "HSE06 perturbation theory, with the ions held, on the structure from r²SCAN, in its magnetic order", "program": "dft", "known_error": "In our tests of HSE06 on 15 magnetic insulators, beside four in which it gave no value or didn't finish, the electronic permittivity was typically 6% from the measured one, and no crystal's mean error was much over 10%, except in two compounds of Eu, whose values were 20 and 51% too high, but no tested crystal had a moment on a 4d or 5d metal."}, "notes": ["The indices and the reflectance, at normal incidence, hold well below the gap and above the vibrations, and the polarisability is by Clausius and Mossotti's relation. A single permittivity is a mean over directions, and the single index and the reflectance follow from the mean electronic permittivity. The principal indices are listed lowest first, and the birefringence is their spread.", "Tensors have x along a and y in the plane of a and b, and a Born tensor is that of the atom at its site's listed position, with a row for each direction of the field. An element's sites are numbered in the structure's order.", "The structure's stability wasn't tested in HSE06.", "The values leave out spin–orbit coupling.", "The remaining notes are on the crystal's structure and ground state.", "With spin–orbit coupling a gap in r²SCAN is usually too narrow, so it needn't be nearer the real one than the gap without.", "The magnetic orders were compared without spin–orbit coupling, which is strong on Ir, and can change which is lowest.", "r²SCAN can choose the wrong magnetic order, or give one to a crystal that really has none."], "caution": "Some of these results are doubtful; see the notes after them.", "values": {"electronic_permittivity": 6.71, "refractive_index": 2.59, "principal_refractive_indices": [2.31, 2.691, 2.745], "birefringence": 0.435, "reflectance_below_the_gap": 0.196, "electronic_polarisability_Å3_per_formula_unit": 21.2, "electronic_permittivity_tensor": [[5.45, 0, -0.46], [0, 7.53, 0], [-0.46, 0, 7.13]], "born_charges_e": [{"site": "Sr", "mean": 2.69, "tensor": [[3.23, 0, 0.49], [0, 2.39, 0], [0.28, 0, 2.47]]}, {"site": "Pd", "mean": 1.79, "tensor": [[-0.27, 0, 0], [0, 2.61, 0], [0.42, 0, 3.04]]}, {"site": "Ir", "mean": 7.26, "tensor": [[7.18, 0, -0.4], [0, 8.46, 0], [-3.12, 0, 6.14]]}, {"site": "O1", "mean": -2.35, "tensor": [[-2.68, 0, -1.15], [0, -1.62, 0], [-1.08, 0, -2.74]]}, {"site": "O2", "mean": -2.44, "tensor": [[-2.0, 0.71, 0.43], [1.26, -3.15, -1.21], [1.08, -1.36, -2.16]]}]}, "structure": {"cell": {"a": 10.557, "b": 5.388, "c": 5.042, "beta": 109.39}, "sites": [["Sr", "4i", 0.2284, 0, 0.7118], ["Pd", "2a", 0, 0, 0], ["Ir", "2d", 0, 0.5, 0.5], ["O", "4i", 0.326, 0, 0.2273], ["O", "8j", 0.0723, 0.2485, 0.3083]], "relaxed_in": "r²SCAN", "starting_structure": "a calculated one from the Alexandria database"}, "ground_state": {"method": "r²SCAN", "program": "dft", "energy_above_hull_meV_per_atom": 29, "magnetic_order": "antiferromagnetic"}, "notes_on_the_results": {"notes": ["Where the gap without exact exchange is narrow or closed, as it is here, HSE06's electronic permittivity can be far off.", "The remaining notes are on the crystal's structure and ground state.", "Without a U, the gap in r²SCAN of a compound with moments on an open d shell can be several times too narrow."]}, "run_times": {"this_property": ["HSE06 single point (20 atoms, 30 k-points, spin-polarised): 56 s on 16 vCPUs (AMD EPYC).", "HSE06 DFPT permittivity and Born charges with their ground state (20 atoms, 30 k-points, further k-points of its own for the field's response, spin-polarised): 17 min on 32 vCPUs (Intel Xeon).", "Together these used 9.4 vCPU-hours."]}}